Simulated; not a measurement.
{"step": "Al(CH2CHCH2)I2* → Al(CH2CHCH2)I* + I*", "face": "IrAl(110)", "about": "Part of a network of reactions for the thermal atomic layer deposition of IrAl on itself. The slab was cut from the crystal at rev-vdW-DF2's lattice (a = 3.006 Å), and is 6.5 Å thick, with its lowest 50% of atoms held and Al and Ir outermost. In rev-vdW-DF2 it had the lowest surface energy, by only 1 to 3%, of 8 endings of 5 low-index faces that aren't polar, each in its smallest cell, at chemical potentials midway between those of the film's equilibria with its two neighbouring solids. In rev-vdW-DF2's tests of this slab with Cl, CO and an adatom, a finer k-mesh than the energies' moved an energy of adsorption by up to 0.04 eV (2.2%), a wider cell (where the site was the same) by 0.02 eV (1.0%), and more held layers by 0.08 eV (4.1%), where the percentages are of those energies' mean size.", "method": "Plane-wave PAW DFT in our DFT code. rev-vdW-DF2 made the structures and vibrations, from starts that learned potentials proposed, and r²SCAN+rVV10, optB88-vdW and RPBE are single points on those structures. optB88-vdW is close kin to rev-vdW-DF2, so their agreement shows little, and RPBE has no dispersion, so it binds large fragments too weakly. A star marks what is adsorbed. Each fragment is alone in its cell on a clean face, where a film that grows is crowded and rough. Energies are electronic, with no zero-point energy unless they say so. The slab is Al32Ir32, with its lowest 32 atoms held, in a cell of 1.02 nm² by 25 Å, with a dipole correction. Its k-mesh is 2×2 shifted for structures and 3×3 for energies, which are extrapolated from a Gaussian smearing of 0.2 eV. Each energy had a search for lower electronic states. rev-vdW-DF2's also tested for a magnet, and the other methods have spin only where it found one. Wavenumbers are with the slab held still, so by the reduced mass the stretch of a bond to one of its atoms is too low, by up to about half where that atom is much the lighter. Reactants and products are each at their lowest found, and apart, from runs that aren't among those timed here. Free molecules and solids were relaxed in rev-vdW-DF2 too, in cells and meshes of their own, and each method has one cutoff for them and the slab. Atoms count as bonded within 1.22 times the sum of their covalent radii plus 0.1 Å, and hollows of different stacking aren't told apart.", "search": "The learned potential PET-MAD began 18 scans and 40 guesses with the bonds half made, and refined the lowest, which it also tried at 24 other places. Another learned potential climbed from 32 copies of the lowest tops. DFT tried 4 of the lowest paths, and a lower one may exist. Moves between sites and conformers are taken to be faster than the step. One calculator jumped between all these structures, which is the likely cause of any warning on its trajectory's energy.", "known_errors": ["Against 15 barriers of small molecules on Ru, Rh, Ir and NiAl, derived from measurements (three are those of functionals that match molecular beams, one of them RPBE), the mean absolute error was 0.41 eV (46% of the mean size) in rev-vdW-DF2, 0.50 (55%) in r²SCAN+rVV10, 0.35 (39%) in optB88-vdW and 0.16 (18%) in RPBE. On average rev-vdW-DF2 put the 7 from the gas 0.56 eV (77%) too low, the 5 splittings on the surface 0.29 eV (31%) too low and the 3 recombinations 0.28 eV (22%) too high. In rev-vdW-DF2, 29 differences between them of over 0.2 eV (0.87 on average) were 58% off, and 86% had the right sign. So rev-vdW-DF2 missed our pass mark (0.2 eV and 25%, with differences under 50% off and 85% right in sign). RPBE met it. Trends between faces are barely tested. No measured case had a halogen, a precursor or a large ligand, or was on Mo or a silicide.", "In all 26 whole reactions that were checked against tabulated enthalpies (of metal halides, carbonyls and RuO₄), all four methods put the way from the gaseous precursor to the film too far uphill, by a mean 1.6 to 1.9 eV a molecule (47% to 57% of the mean size). Their spread doesn't show this error, and how it's shared among the steps is unknown.", "A random 162 steps were searched again on PET-MAD alone, about three times as hard and from another seed. In rev-vdW-DF2 its top was over 0.1 eV lower (about 14% of a typical barrier) in 24, and that much higher in 11. Only 10 of the lower ones were converged saddles that lead to the products, and those were at most 0.5 eV lower.", "As a test of the program alone, VASP made r²SCAN+rVV10 single points on the same structures for 1099 steps of smaller fragments without spin. Its barriers differed from our DFT code's by a mean 0.004 eV (0.6% of their mean size), and by at most 0.03."], "outcome": "The top is a saddle that was converged on DFT's forces, with a negative curvature along its mode. DFT relaxations from its two sides gave the structures before and after it. Those could stop at 0.05 eV/Å, so either may be a shelf and no true minimum.", "top_above_the_reactants_eV": {"rev-vdW-DF2": 0.17, "r²SCAN+rVV10": 0.19, "optB88-vdW": 0.18, "RPBE": 0.24, "range": "0.07 eV, 36% of their mean size (0.02 eV without RPBE)"}, "top_above_the_free_molecule_eV": {"rev-vdW-DF2": -3.55, "r²SCAN+rVV10": -3.99, "optB88-vdW": -3.37, "RPBE": -1.7, "range": "2.29 eV, 73% of their mean size (0.62 eV without RPBE)", "signs": "agree"}, "reaction_energy_eV": {"rev-vdW-DF2": -0.08, "r²SCAN+rVV10": -0.11, "optB88-vdW": -0.03, "RPBE": -0.24, "range": "0.21 eV, 183% of their mean size (0.08 eV without RPBE)", "signs": "too near zero to tell"}, "rates": {"about": "By transition-state theory, at kT/h over the highest in free energy of the top and the two sides, with no tunnelling, diffusion or count of equivalent paths. Where two fragments meet, a constant is per site, and is to be multiplied by both coverages. The adsorbate's atoms vibrate harmonically on a rigid slab, with imaginary modes and those under 50 cm⁻¹ raised to that, which understates the entropy of what is loosely bound.", "°C": [200, 300, 400], "forward": {"rev-vdW-DF2_zero_point_change_to_the_top_eV": 0.0, "rev-vdW-DF2_prefactor_over_the_top_at_300_°C_per_s": "1.0e+12", "log10_rate_constant_per_s": {"rev-vdW-DF2": [10.2, 10.5, 10.7], "r²SCAN+rVV10": [9.9, 10.3, 10.5], "optB88-vdW": [10.0, 10.4, 10.6], "RPBE": [9.4, 9.9, 10.2], "range": [0.8, 0.6, 0.5], "range_without_RPBE": [0.3, 0.2, 0.2]}}, "backward": {"rev-vdW-DF2_zero_point_change_to_the_top_eV": 0.0, "rev-vdW-DF2_prefactor_over_the_top_at_300_°C_per_s": "1.6e+12", "log10_rate_constant_per_s": {"rev-vdW-DF2": [9.5, 10.0, 10.3], "r²SCAN+rVV10": [8.9, 9.5, 9.9], "optB88-vdW": [9.9, 10.3, 10.6], "RPBE": [7.0, 7.9, 8.6], "range": [2.9, 2.4, 2.0], "range_without_RPBE": [1.0, 0.8, 0.7]}}, "from_the_gas": {"about": "Of an ideal gas that is trapped at every collision, and then either leaves or takes this step, on 15 sites a nm².", "collisions_per_site_and_s_at_10_Pa": [4500.0, 4100.0, 3800.0], "log10_chance_per_collision": {"rev-vdW-DF2": [0.0, 0.0, 0.0], "r²SCAN+rVV10": [0.0, 0.0, 0.0], "optB88-vdW": [0.0, 0.0, 0.0], "RPBE": [0.0, 0.0, 0.0], "range": [0.0, 0.0, 0.0], "range_without_RPBE": [0.0, 0.0, 0.0]}}}, "in_rev-vdW-DF2": {"apart": {"Al(CH2CHCH2)I2*": "Al to 2 Al and 1 Ir; C to 1 Ir (×2); I to 1 Ir (×2)", "Al(CH2CHCH2)I*": "Al to 2 Al and 2 Ir; C to 1 Ir (×2)", "I*": "I to 1 Al and 2 Ir"}, "along_the_path": {"before": {"eV_against_the_top_on_the_structures_mesh": -0.07, "parting_Al1–I11_Å": 2.86, "bonded": "Al to 2 Al and 1 Ir; C to 1 Ir (×2); I to 1 Ir (×2)"}, "top": {"eV_against_the_top_on_the_structures_mesh": 0.0, "parting_Al1–I11_Å": 3.59, "bonded": "Al to 1 Al and 1 Ir; C to 1 Ir (×2); I to 1 Ir (×2)"}, "after": {"eV_against_the_top_on_the_structures_mesh": -0.28, "parting_Al1–I11_Å": 5.46, "bonded": "Al to 1 Al and 2 Ir; C to 1 Ir (×2); I to 1 Ir; I to 1 Al and 2 Ir"}}, "at_the_top": {"bonds_to_the_slab_Å": {"Al1–Ir(s)": [2.38], "Al1–Al(s)": [2.85], "C2–Ir(s)": [2.2], "C5–Ir(s)": [2.28], "I10–Ir(s)": [2.82], "I11–Ir(s)": [2.76]}, "own_bonds_Å": {"C2–C5": 1.44, "Al1–C7": 2.01, "C5–C7": 1.51, "Al1–I10": 2.73}, "bader_charge_e": 0.25, "bader_charges_e": {"Al1": 1.88, "C2": -0.14, "C5": -0.1, "C7": -0.64, "I10": -0.47, "I11": -0.36}, "work_function_eV": {"clean": 5.22, "with_it": 4.59}, "d_band_centre_of_the_bonded_atoms_when_clean_eV": -1.69, "largest_move_of_a_slab_atom_Å": 0.21, "wavenumbers_cm-1": "28i 29 38 43 86 112 113 130 151 177 251 309 352 371 444 602 615 799 891 952 1000 1017 1063 1154 1188 1327 1367 1423 2893 2940 2969 2978 3046", "structure_Å": "Al1 0.00 0.00 2.01; C2 -3.16 2.88 2.04; H3 -3.98 2.24 2.41; H4 -3.29 3.93 2.30; C5 -1.84 2.33 2.12; H6 -1.05 3.09 2.28; C7 -1.54 1.02 2.80; H8 -2.41 0.34 2.76; H9 -1.33 1.22 3.87; I10 -0.60 -2.57 2.68; I11 2.21 2.79 2.54; Al(s) -1.80 0.04 -0.20; Ir(s) 0.87 0.04 -0.20; Ir(s) -2.55 2.50 -0.04; Ir(s) -0.89 -2.40 -0.12; Ir(s) 2.66 2.48 -0.17"}}, "notes": ["No barrier was sought between the gas and its adsorbed state."], "run_times": ["a search for a fragment's poses with the learned potential PET-MAD (75 atoms): 430 s on 16 vCPUs (AMD EPYC).", "a search for a step's saddles with the learned potential PET-MAD (75 atoms): 266 s on 16 vCPUs (AMD EPYC).", "rev-vdW-DF2 search for a saddle and its ends in our DFT code, with the learned potential PET-MAD choosing the steps, 2 runs (75 atoms): 220 to 1,478 s each on 16 vCPUs (AMD EPYC, Intel Xeon).", "rev-vdW-DF2 relaxation of a slab in our DFT code (64 atoms): 18 s on 16 vCPUs (AMD EPYC).", "rev-vdW-DF2 single point on a slab in our DFT code, with a search for lower electronic states, 3 runs (64 to 75 atoms): 13 to 645 s each on 16 vCPUs (AMD EPYC, Intel Xeon).", "r²SCAN+rVV10 single point on a slab in our DFT code, with a search for lower electronic states, 2 runs (64 to 75 atoms): 79 to 155 s each on 16 vCPUs (AMD EPYC, Intel Xeon).", "optB88-vdW single point on a slab in our DFT code, with a search for lower electronic states, 2 runs (64 to 75 atoms): 30 to 82 s each on 16 vCPUs (AMD EPYC, Intel Xeon).", "RPBE single point on a slab in our DFT code, with a search for lower electronic states, 2 runs (64 to 75 atoms): 19 to 28 s each on 16 vCPUs (AMD EPYC).", "searches for saddles and their ends with a learned potential, and not DFT (75 atoms): 21 s on one shared H100.", "rev-vdW-DF2 force constants of an adsorbate by finite differences in our DFT code, 2 runs (75 atoms): 652 to 821 s each on 16 vCPUs (Intel Xeon)."]}